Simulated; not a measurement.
{"formula": "Ca2RuZn3", "space_group": "R-3m", "property": "plasma frequency and Fermi velocity", "method": {"name": "r²SCAN", "program": "The DFT code and BoltzTraP2 26.3.1", "known_error": "In our tests on 28 metals, its plasma frequencies missed the measured ones by 13% in the median and were mostly too high, most of all in the magnets Fe and FeSn, at 1.7 and 2.6 times the measured."}, "notes": ["BoltzTraP2 interpolated the bands from 1313 irreducible k-points. The sums over the Fermi surface are at 300 K, without spin–orbit coupling. The plasma frequency is Drude's, unscreened. All electrons are taken to have one mean free path λ, which isn't calculated. Correlations that make electrons heavier are left out."], "structure": {"cell": {"a": 5.437, "c": 13.059}, "sites": [["Ca", "6c", 0, 0, 0.3721], ["Ru", "3a", 0, 0, 0], ["Zn", "9d", 0.5, 0, 0.5]], "relaxed_in": "r²SCAN", "starting_structure": "a calculated one from the Alexandria database"}, "values": {"plasma_frequency_eV": 3.24, "rms_fermi_velocity_1e5_m_per_s": 4.05, "resistivity_times_mean_free_path_1e-16_ohm_m2": 20.7, "lowest_plasma_frequency_eV": 3.05, "highest_plasma_frequency_eV": 3.6, "resistivity_times_mean_free_path_along_best_axis_1e-16_ohm_m2": 17.0, "resistivity_times_mean_free_path_along_worst_axis_1e-16_ohm_m2": 23.3}, "ground_state": {"method": "r²SCAN", "program": "dft", "energy_above_hull_meV_per_atom": 0, "magnetic_order": "none"}, "notes_on_the_results": {"notes": ["The plasma frequency is 3.05 eV in the ab plane and 3.60 along c, with a root mean square of 3.24. On their own k-mesh, these sums have 0.46 states per eV and atom at the Fermi level.", "The resistivity times λ is 23.3 × 10⁻¹⁶ Ω m² in the ab plane and 17.0 along c, with a harmonic mean of 20.7."]}, "run_times": {"this_property": ["r²SCAN single point with band energies, 2 runs (6 atoms, 432 k-points): 13 s (bands at 85 k-points) and 20 s (bands at 189 k-points) on 4 vCPUs (AMD EPYC).", "r²SCAN single point with band energies, 5 runs (6 atoms, 432 k-points): from 10 s (bands at 320 k-points) to 26 s (bands at 489 k-points) on 16 vCPUs, summing to 75 s.", "BoltzTraP2, band interpolation and Boltzmann transport, 4 runs (6 atoms, 5 bands): from 6 s (85 irreducible k-points) to 11 s (1,313 irreducible k-points) on 4 vCPUs (AMD EPYC), summing to 31 s.", "Together these used 24 vCPU-minutes."]}}